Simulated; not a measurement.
{"molecule": "ZnMe2(OMe2)", "what": "How (dimethyl ether)dimethylzinc ionises, takes up an electron and breaks into ions, in the gas", "formula": "C4H12OZn", "ligands": {"Me": "methyl", "OMe2": "dimethyl ether"}, "about": "Each species is calculated as one molecule in vacuum, in its lowest form found. Molecules are chosen to fill series, and some have never been made.", "series": ["The ions of Zn(OMe2)X2, in the gas", "The ions of ZnMe2L (L neutral), in the gas", "Ions by the loss of X from Zn(OMe2)X2, in the gas", "Ions by the loss of Me from ZnMe2L (L neutral), in the gas", "Ions by the loss of OMe2 from Zn(OMe2)X2, in the gas", "Ions by the loss of L from ZnMe2L (L neutral), in the gas"], "method": {"program": "PySCF 2.15.1, with density fitting. Our own code converges most of its orbitals, by direct minimisation, moves the atoms, and does some of its sums in a faster order.", "structures": "Relaxed in ωB97X-D3(BJ) and def2-TZVP (def2-SVP on C and H past 12 atoms), with core potentials beyond Kr, and with diffuse s and p functions for an anion. Differences of its forces gave the harmonic vibrations. Hirshfeld's charges and spins rest on spherical, spin-restricted Hartree–Fock atoms in their ground configurations, with fractional fillings.", "search": "A neutral's shapes, conformers and spins were searched with the learned potential OrbMol-v2, and then with DFT. Each ion was relaxed in its likely spins, first in def2-SVP, from the neutral's structure, from forms that the potential proposed and, with up to 8 atoms, from stretched and bent ones. It's the lowest form that any start reached, even if its bonds changed. Other isomers weren't searched for, and may lie lower.", "energies": "Differences of single points on those structures, with all electrons and scalar relativity (X2C), in x2c-TZVPPall with diffuse s, p and d functions (on H, x2c-TZVPall with a diffuse s). Each electronic state is the lowest found in ωB97X-D3(BJ), and the other methods start from it. Open shells are unrestricted, and so is a singlet where that was found to lower it. The main method is ωB97M-V, whose VV10 term is added after convergence, and B2GP-PLYP is a double hybrid. Each species has the spin that is lowest in ωB97M-V, unless all three other functionals put another lower. PBE0, and r²SCAN more so, tend to spread a hole or an extra electron too widely, which makes such ions too stable. An anion counts only if it holds its electron, in ωB97M-V and at its own structure, since the energy of one that doesn't depends on the basis.", "CCSD(T)": "On BHandHLYP's determinant of the same state, in x2c-QZVPPall with diffuse s to f functions (on H, x2c-TZVPPall with diffuse s and p). The empty orbitals are cut to the natural ones with fillings over about 10⁻⁴, and MP2 adds the rest. The valence is correlated, with the outer core of groups 1 to 12 and the filled d shell of groups 13 and 14. It isn't extrapolated to a complete basis.", "shared_terms": "Every method's value includes the same spin–orbit shift, from two-component X2C with Boettger's screening, in a split-valence basis, with 30% exact and 70% non-collinear Slater exchange, whose spin part is scaled where a transition metal's spin would otherwise change. In tests that scaling itself lowered a state by up to 0.14 eV (2% of an ionisation energy), and which states had it isn't recorded. The shift can also miss much of a degenerate level's lowering, which matters most in small radicals of heavy metals. Adiabatic values and thresholds are for 0 K, with the same unscaled zero-point energies. Vertical ones have none. An affinity is positive where the anion lies below the neutral.", "neutrals_whose_search_was_refined_in_PBE0-D3(BJ)_in_dft": ["ZnMe2(OMe2)", "CH3", "ZnMe2", "Me2O"]}, "checks_against_measurements": ["On 58 measured vertical ionisation energies of main-group molecules (all closed-shell, and mostly halides, hydrides and organics), ωB97M-V is off by a mean of 0.14 eV (1.3%), which passes the limit of 3% that was set beforehand, as do its trends. It had no case like this one, so this counts as unchecked.", "On 34 measured adiabatic ionisation energies of main-group molecules (mostly small hydrides, halides and alkyls, and none of Ga, In, Sn or Zn), ωB97M-V is off by a mean of 0.16 eV (1.6%), which passes the limit of 3% that was set beforehand, as do its trends. It had no case like this one, so this counts as unchecked.", "On 16 measured thresholds of dissociative ionisation (of halomethanes, three hydrides and three carbonyls), ωB97M-V is off by a mean of 0.25 eV (2.1%), which passes the limit of 3% that was set beforehand, as do its trends. It had no case like this one, so this counts as unchecked.", "Vertical affinities and the other thresholds have no check of their own."], "check_of_the_search": "120 of these molecules, of up to 25 atoms, were drawn at random and calculated again from other starts, with twice the search. Of 63 main-group ones, 59 kept their ionisation energies and adiabatic affinity within 0.05 eV (about 0.5% of an ionisation energy), and in 1 a value changed by over 0.2 eV or only one search found the ion. Of 57 with a transition metal, 54 kept their ionisation energies and adiabatic affinity within 0.05 eV (about 0.5% of an ionisation energy), and in none a value changed by over 0.2 eV or only one search found the ion.", "check_in_a_second_code": "Psi4 1.11 repeated ωB97M-V's single points for 56 small molecules drawn at random, from its own first guess and with no search for the electronic state. Of 99 adiabatic ionisation energies and affinities, 88 agree within 0.02 eV (about 0.2% of an ionisation energy, or 1% of an affinity), and 9 differ by over 0.1 eV. In 8 of those Psi4's total energies are the higher, as they would be if it stopped in a higher state. The median difference is 0.3 meV. ", "ionisation": {"vertical_ionisation_energy": {"eV": {"ωB97M-V": 8.85, "PBE0-D3(BJ)": 8.59, "r²SCAN-D4": 8.5, "B2GP-PLYP-D3(BJ)": 8.71, "CCSD(T)": 8.83}, "agreement": "They agree on its sign, and span 0.35 eV (4% of ωB97M-V's).", "of_which_eV": {"spin–orbit": 0.0}}, "adiabatic_ionisation_energy": {"eV": {"ωB97M-V": 7.96, "PBE0-D3(BJ)": 7.77, "r²SCAN-D4": 7.67, "B2GP-PLYP-D3(BJ)": 7.84, "CCSD(T)": 7.95}, "agreement": "They agree on its sign, and span 0.29 eV (4% of ωB97M-V's).", "of_which_eV": {"zero-point": -0.03, "spin–orbit": 0.0}}, "the_ion's_relaxation_from_the_neutral's_structure_in_ωB97M-V_eV": -0.86, "the_orbital_that_is_emptied_in_ωB97M-V": {"percent_on": {"C 2p": 86, "C 2s": 7, "beyond the free atoms' filled and partly filled shells": 5}, "rms_radius_Å": 2.0, "without_that_electron_it_is_a": "doublet"}}, "attachment": {"notes": ["At the neutral's structure, ZnMe2(OMe2)⁻ isn't bound in these calculations, so no vertical affinity is given.", "No form of ZnMe2(OMe2)⁻ was found that holds its electron and lies less than 1 eV above ZnMe2(OMe2), in ωB97X-D3(BJ) and without zero-point energy.", "With its dipole of 3.2 D in ωB97M-V, the neutral may hold an electron very weakly at its own structure, farther out than these bases reach."]}, "breaking": {"a_threshold_is": "The least energy that an electron has to bring, for two parts at rest in their lowest forms. An ion can appear later than that, since no barrier or rate of breaking is calculated, and attachment happens only at the molecule's resonances, which aren't calculated either. A negative threshold means that the step gives out energy. To break a bond into neutrals or an ion pair, an electron usually has to excite the molecule first, which can take several eV more than the energy given. Only the breaks that are listed were calculated, and another, such as one within a ligand or the loss of H2 or HX, may need less.", "breaks": [{"parts": [{"species": "ZnMe(OMe2)", "name": "(dimethyl ether)(methyl)zinc", "spins": {"ZnMe(OMe2)": "doublet", "ZnMe(OMe2)⁺": "singlet", "ZnMe(OMe2)⁻": "singlet"}, "in_ωB97M-V_eV": {"adiabatic ionisation energy": 5.15, "adiabatic electron affinity, to ZnMe(OMe2)⁻ (as loosely held pieces)": 0.81}, "notes": ["ZnMe(OMe2)⁻ has 1 stretched or broken Zn–O bond (4.58 Å). Without the long bond, its pieces are CH3Zn (Hirshfeld charge -0.90) and C2H6O (Hirshfeld charge -0.10).", "In ωB97M-V the form found of ZnMe(OMe2)⁻ lies 1.47 eV above Zn(OMe)⁻ and C2H6, which were calculated separately, so it's at best metastable, and a loose complex of those would be lower."]}, {"species": "CH3", "name": "methyl radical", "spins": {"CH3": "doublet", "CH3⁺": "singlet", "CH3⁻": "singlet"}, "in_ωB97M-V_eV": {"adiabatic ionisation energy": 9.74, "adiabatic electron affinity": 0.05}}], "thresholds": [{"bond dissociation energy at 0 K": "ZnMe2(OMe2) → ZnMe(OMe2) + CH3", "eV": {"ωB97M-V": 3.25, "PBE0-D3(BJ)": 3.09, "r²SCAN-D4": 2.97, "B2GP-PLYP-D3(BJ)": 3.13, "CCSD(T)": 3.27}, "agreement": "They agree on its sign, and span 0.30 eV (9% of ωB97M-V's).", "of_which_eV": {"zero-point": -0.18, "spin–orbit": 0.0}}, {"dissociative ionisation": "e⁻ + ZnMe2(OMe2) → ZnMe(OMe2)⁺ + CH3 + 2 e⁻", "eV": {"ωB97M-V": 8.4, "PBE0-D3(BJ)": 8.31, "r²SCAN-D4": 8.24, "B2GP-PLYP-D3(BJ)": 8.24, "CCSD(T)": 8.37}, "agreement": "They agree on its sign, and span 0.16 eV (2% of ωB97M-V's).", "of_which_eV": {"zero-point": -0.13, "spin–orbit": 0.0}, "dissociation_energy_of_ZnMe2(OMe2)⁺_into_these_in_ωB97M-V_eV": 0.44}, {"dissociative ionisation": "e⁻ + ZnMe2(OMe2) → ZnMe(OMe2) + CH3⁺ + 2 e⁻", "eV": {"ωB97M-V": 12.98, "PBE0-D3(BJ)": 13.08, "r²SCAN-D4": 13.12, "B2GP-PLYP-D3(BJ)": 12.91, "CCSD(T)": 13.08}, "agreement": "They agree on its sign, and span 0.21 eV (2% of ωB97M-V's).", "of_which_eV": {"zero-point": -0.14, "spin–orbit": 0.0}, "dissociation_energy_of_ZnMe2(OMe2)⁺_into_these_in_ωB97M-V_eV": 5.02}, {"dissociative attachment": "e⁻ + ZnMe2(OMe2) → ZnMe(OMe2)⁻ (as loosely held pieces) + CH3", "eV": {"ωB97M-V": 2.44, "PBE0-D3(BJ)": 2.32, "r²SCAN-D4": 2.27, "B2GP-PLYP-D3(BJ)": 2.39, "CCSD(T)": 2.48}, "agreement": "They agree on its sign, and span 0.21 eV (9% of ωB97M-V's).", "of_which_eV": {"zero-point": -0.25, "spin–orbit": 0.0}}, {"dissociative attachment": "e⁻ + ZnMe2(OMe2) → ZnMe(OMe2) + CH3⁻", "eV": {"ωB97M-V": 3.19, "PBE0-D3(BJ)": 3.16, "r²SCAN-D4": 3.1, "B2GP-PLYP-D3(BJ)": 3.18, "CCSD(T)": 3.22}, "agreement": "They agree on its sign, and span 0.12 eV (4% of ωB97M-V's).", "of_which_eV": {"zero-point": -0.21, "spin–orbit": 0.0}}, {"ion pair": "e⁻ + ZnMe2(OMe2) → ZnMe(OMe2)⁺ + CH3⁻ + e⁻", "eV": {"ωB97M-V": 8.34, "PBE0-D3(BJ)": 8.38, "r²SCAN-D4": 8.37, "B2GP-PLYP-D3(BJ)": 8.29, "CCSD(T)": 8.32}, "agreement": "They agree on its sign, and span 0.09 eV (1% of ωB97M-V's).", "of_which_eV": {"zero-point": -0.16, "spin–orbit": 0.0}}]}, {"parts": [{"species": "ZnMe2", "name": "dimethylzinc", "spins": {"ZnMe2": "singlet", "ZnMe2⁺": "doublet"}, "in_ωB97M-V_eV": {"adiabatic ionisation energy": 9.04}, "notes": ["No form of ZnMe2⁻ was found that holds its electron and lies less than 1 eV above ZnMe2, in ωB97X-D3(BJ) and without zero-point energy."]}, {"species": "Me2O", "name": "dimethyl ether", "spins": {"Me2O": "singlet", "Me2O⁺": "doublet"}, "in_ωB97M-V_eV": {"adiabatic ionisation energy": 9.73}, "notes": ["No form of Me2O⁻ was found that holds its electron and lies less than 1 eV above Me2O, in ωB97X-D3(BJ) and without zero-point energy."]}], "thresholds": [{"bond dissociation energy at 0 K": "ZnMe2(OMe2) → ZnMe2 + Me2O", "eV": {"ωB97M-V": 0.25, "PBE0-D3(BJ)": 0.22, "r²SCAN-D4": 0.25, "B2GP-PLYP-D3(BJ)": 0.25, "CCSD(T)": 0.33}, "agreement": "They agree on its sign, and span 0.11 eV (44% of ωB97M-V's).", "of_which_eV": {"zero-point": -0.05, "spin–orbit": 0.0}}, {"dissociative ionisation": "e⁻ + ZnMe2(OMe2) → ZnMe2⁺ + Me2O + 2 e⁻", "eV": {"ωB97M-V": 9.28, "PBE0-D3(BJ)": 9.02, "r²SCAN-D4": 9.0, "B2GP-PLYP-D3(BJ)": 9.16, "CCSD(T)": 9.33}, "agreement": "They agree on its sign, and span 0.33 eV (4% of ωB97M-V's).", "of_which_eV": {"zero-point": -0.1, "spin–orbit": 0.0}, "dissociation_energy_of_ZnMe2(OMe2)⁺_into_these_in_ωB97M-V_eV": 1.32}, {"dissociative ionisation": "e⁻ + ZnMe2(OMe2) → ZnMe2 + Me2O⁺ + 2 e⁻", "eV": {"ωB97M-V": 9.98, "PBE0-D3(BJ)": 9.8, "r²SCAN-D4": 9.72, "B2GP-PLYP-D3(BJ)": 10.07, "CCSD(T)": 10.25}, "agreement": "They agree on its sign, and span 0.53 eV (5% of ωB97M-V's).", "of_which_eV": {"zero-point": -0.15, "spin–orbit": 0.0}, "dissociation_energy_of_ZnMe2(OMe2)⁺_into_these_in_ωB97M-V_eV": 2.02}]}], "notes": ["In ωB97M-V the lowest dissociative ionisation here is e⁻ + ZnMe2(OMe2) → ZnMe(OMe2)⁺ + CH3 + 2 e⁻, at 8.40 eV. It's the lowest in the other methods too.", "In ωB97M-V the lowest dissociative attachment here is e⁻ + ZnMe2(OMe2) → ZnMe(OMe2)⁻ (as loosely held pieces) + CH3, at 2.44 eV. It's the lowest in the other methods too.", "Of the thresholds given, the lowest whose ion keeps its own bonds is e⁻ + ZnMe2(OMe2) → ZnMe(OMe2) + CH3⁻, at 3.19 eV."]}, "structures": [{"species": "ZnMe2(OMe2)", "spin": "singlet", "in_ωB97X-D3(BJ)": {"parts": [{"part": "Zn", "count": 1, "Hirshfeld_charge_e": 0.43}, {"part": "Me", "count": 2, "distances_Å": {"Zn–C": 1.963}, "Hirshfeld_charge_e": -0.28}, {"part": "OMe2", "count": 1, "distances_Å": {"Zn–O": 2.349}, "Hirshfeld_charge_e": 0.12}], "angles_degrees": {"C–Zn–C": [164], "C–Zn–O": [98]}, "zero_point_energy_eV": 4.158, "atoms_Å": "Zn 0.000 0.000 0.000; C -0.727 -0.527 1.745; H -1.813 -0.344 1.808; H -0.570 -1.601 1.948; H -0.259 0.035 2.573; C 0.208 0.665 -1.835; H 0.908 1.517 -1.887; H -0.751 1.011 -2.256; H 0.593 -0.117 -2.513; C 3.276 -0.398 -0.561; O 2.242 -0.580 0.393; C 2.708 -1.119 1.618; H 2.818 0.017 -1.467; H 3.760 -1.362 -0.801; H 4.040 0.303 -0.179; H 3.172 -2.110 1.458; H 1.841 -1.223 2.282; H 3.451 -0.446 2.084"}}, {"species": "ZnMe2(OMe2)⁺", "spin": "doublet", "⟨S²⟩_in_ωB97M-V": 0.76, "starts_relaxed": {"by the learned potential": 21, "by DFT": 2}, "in_ωB97X-D3(BJ)": {"parts": [{"part": "Zn", "count": 1, "Hirshfeld_charge_e": 0.57, "Hirshfeld_spin": 0.13}, {"part": "Me", "count": 1, "distances_Å": {"Zn–C": 2.156}, "Hirshfeld_charge_e": 0.13, "Hirshfeld_spin": 0.62}, {"part": "Me", "count": 1, "distances_Å": {"Zn–C": 1.972}, "Hirshfeld_charge_e": -0.03, "Hirshfeld_spin": 0.25}, {"part": "OMe2", "count": 1, "distances_Å": {"Zn–O": 1.976}, "Hirshfeld_charge_e": 0.33, "Hirshfeld_spin": 0.01}], "angles_degrees": {"C–Zn–C": [107], "C–Zn–O": [111, 142]}, "zero_point_energy_eV": 4.126, "atoms_Å": "Zn 0.000 0.000 0.000; C 1.508 -1.348 0.746; H 2.130 -0.760 1.427; H 1.980 -1.635 -0.204; H 0.862 -2.099 1.222; C 0.322 1.754 0.843; H -0.457 2.437 0.469; H 1.323 2.100 0.552; H 0.252 1.635 1.932; C -2.292 -0.189 -1.906; O -1.210 -0.909 -1.271; C -1.139 -2.298 -1.662; H -2.154 -0.211 -2.997; H -2.259 0.848 -1.545; H -3.251 -0.652 -1.629; H -0.979 -2.362 -2.749; H -0.294 -2.754 -1.132; H -2.075 -2.804 -1.382"}}], "run_times": ["ωB97X-D3(BJ) relaxations of a neutral species, with its vibrations, and its single points in four functionals and with spin–orbit coupling, and its ions at that structure, its Hartree–Fock orbitals and its dipole in small fields, in PySCF (18 atoms): 451 s on 8 vCPUs (AMD EPYC).", "CCSD(T) in a quadruple-zeta basis, in PySCF, 9 runs (14 to 18 atoms): 269 to 4,132 s each on 32 vCPUs (AMD EPYC, Intel Xeon).", "search over the ions' shapes, conformers and spins, with the learned potential OrbMol-v2, 5 runs (4 to 18 atoms): 22 to 78 s each on 4 vCPUs (AMD EPYC).", "ωB97X-D3(BJ) relaxations of a cation, with its vibrations, and its single points in four functionals and with spin–orbit coupling, in PySCF (18 atoms): 488 s on 8 vCPUs (AMD EPYC).", "ωB97X-D3(BJ) relaxations of an anion, in PySCF (18 atoms): 568 s on 8 vCPUs (AMD EPYC).", "search over shapes, conformers and spins, with the learned potential OrbMol-v2 (14 atoms): 71 s on 4 vCPUs (AMD EPYC).", "ωB97X-D3(BJ) relaxations of a neutral species, with its vibrations, and its single points in four functionals and with spin–orbit coupling, and its ions at that structure, its Hartree–Fock orbitals and its dipole in small fields, in PySCF, 4 runs (4 to 14 atoms): 35 to 1,092 s each on 4 vCPUs (AMD EPYC, Intel Xeon).", "ωB97X-D3(BJ) relaxations of a cation, with its vibrations, and its single points in four functionals and with spin–orbit coupling, in PySCF, 4 runs (4 to 14 atoms): 17 to 540 s each on 4 vCPUs (AMD EPYC, Intel Xeon).", "ωB97X-D3(BJ) relaxations of an anion, with its vibrations, and its single points in four functionals and with spin–orbit coupling, in PySCF, 2 runs (4 to 14 atoms): 29 to 1,070 s each on 4 vCPUs (AMD EPYC, Intel Xeon).", "CCSD(T) in a quadruple-zeta basis, in PySCF, 5 runs (4 to 9 atoms): 9 to 179 s each on 4 vCPUs (AMD EPYC).", "CCSD(T) in a quadruple-zeta basis, in PySCF, 3 runs (9 atoms): 108 to 294 s each on 16 vCPUs (AMD EPYC).", "ωB97X-D3(BJ) relaxations of an anion, in PySCF, 2 runs (9 atoms): 27 to 110 s each on 4 vCPUs (AMD EPYC)."]}